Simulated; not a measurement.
{"formula": "Pd2MnAl", "space_group": "P4/mmm", "property": "optical response and colour of a metal", "method": {"name": "r²SCAN", "program": "dft", "known_error": "In our tests on 21 metals, its reflectance near 633 nm missed the measured one by 4 percentage points in the median, but by 19 to 28 in copper, TiN and AuAl₂, and in an earlier test by 38 in VN."}, "notes": ["The spectrum is that of independent particles, without local fields or spin–orbit coupling. The free electrons' damping isn't calculated, but taken as 0.1 eV. The transitions between bands are smeared by 0.1 eV, and their lifetimes, which would smooth peaks and dips, are left out.", "A reflectance is a flat surface's at normal incidence, and the colour is that of its mirror reflection in daylight. They and ε are means over polarisations. The film is free-standing and has that mean ε, and the sunlight is AM1.5G. The sphere is far smaller than the wavelength, and a value for a range is a mean over photon energy. The dip is the lowest clear local minimum from 390 to 750 nm, and its place is only rough.", "These are the figures of the magnetic order that is given, and can change much with that order. The plasma energy and colour can be far off if the moments are false.", "The lowest plasmon is taken as the first energy at which ε₁ rises through zero with an ε₂ under 2, or under 5 if that zero is sharp.", "The remaining notes are on the crystal's structure and ground state.", "r²SCAN can give a metal moments that are too large, or that the real one lacks, and can choose the wrong order."], "caution": "The crystal's structure or ground state is in some doubt; see the notes after the results.", "structure": {"cell": {"a": 4.461, "c": 2.925}, "sites": [["Pd", "2e", 0, 0.5, 0.5], ["Mn", "1a", 0, 0, 0], ["Al", "1c", 0.5, 0.5, 0]], "relaxed_in": "r²SCAN", "starting_structure": "a calculated one from the Alexandria database"}, "values": {"unscreened_plasma_energy_of_free_electrons_eV": 5.79, "least_unscreened_plasma_energy_over_polarisations_eV": 3.93, "polarisation_of_plasmon_and_onset": "across c", "lowest_plasmon_eV": null, "interband_onset_eV": null, "reflectance_percent": {"450 nm": 51, "550 nm": 47, "633 nm": 48, "650 nm": 51}, "permittivity_at_633_nm": {"ε1": -1.3, "ε2": 13}, "dip_in_reflectance": {"wavelength_nm": 600, "reflectance_percent": 46}, "interband_ε2": {"0.5 eV": 50, "0.75 eV": 40, "1 eV": 25, "1.25 eV": 16, "1.5 eV": 12, "2 eV": 12, "3 eV": 11, "5 eV": 6.5}, "plasmonic_quality_−ε1/ε2_at_633_nm": 0.11, "colour_CIELAB": {"L*": 75, "a*": 1, "b*": -3, "C*": 3}, "sunlight_absorbed_by_an_opaque_piece_percent": 37, "daylight_through_a_10_nm_film_percent": 32, "width_of_hyperbolic_range_eV": 0.0, "absorption_of_a_small_sphere_in_water_um2_per_um3": {"400 to 700 nm": 20, "700 to 1350 nm": 5.9}, "mean_interband_ε2_from_800_to_2500_nm": 27}, "ground_state": {"method": "r²SCAN", "program": "dft", "energy_above_hull_meV_per_atom": 29, "magnetic_order": "antiferromagnetic"}, "notes_on_the_results": {"notes": ["The free electrons' plasma energy is 5.79 eV (6.5 across c and 3.9 along c). The plasmon is given for light polarised across c, where the crystal conducts best. That polarisation's ε₁ first rises through zero at 2.07 eV, but with an ε₂ of 10 that is too damped to count as a plasmon. That polarisation has no plasmon up to 24 eV.", "Up to 8 eV, the mean ε₂ of the transitions between bands has local peaks of 14 at 2.5 eV and 7.8 at 5.5 eV. For light polarised across c, the ε₂ of the transitions between bands is already over 1 at 0.3 eV, the lowest energy that is looked at, so no onset is given.", "At 633 nm, depending on the polarisation, it reflects 45% across c and 54% along c, a contrast of 9 points.", "Between 0.5 and 5 eV, a small sphere of it in water absorbs with its most prominent peak at 1.91 eV, where its cross-section for each volume is 20 μm² per μm³ and ε is −3.2 + 8.3i for the polarisation that absorbs most. By 5 eV that cross-section has risen further, to 55. The sphere's plasmon needs ε₁ near −3.5 and a small ε₂.", "From 2.08 eV to 2.51 eV, ε₁ is negative for one polarisation and positive for another, and that is the widest of several such stretches. But to count as hyperbolic it has to be larger in size than ε₂ in both, and no such range is 0.05 eV wide. Within that stretch it comes nearest at 2.28 eV, where ε is 1.4 + 13i across c and −2.4 + 16i along c.", "The remaining notes are on the crystal's structure and ground state.", "The crystal's relaxation moved far from the starting structure.", "Another structure of this formula, one from the Materials Project in space group Fm-3m, lies 12 meV per atom below the crystal."]}, "run_times": {"this_property": ["r²SCAN single point with independent-particle optics (8 atoms, 768 k-points, 384-point k-mesh for the optics, 124 bands, k·p interpolation between the k-points, spin-polarised): 3.7 min on 4 vCPUs (Intel Xeon)."]}}